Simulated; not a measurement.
{"formula": "TiWN2", "space_group": "P4/mmm", "property": "electric field gradients and quadrupole couplings", "method": {"name": "r²SCAN", "program": "dft", "known_error": "In our tests on 74 crystals, 83 quadrupole couplings of various elements lay typically 10% from the measured ones, and within 25% four times in five, though small ones can be far off."}, "notes": ["The gradients are for atoms at rest. Vzz is the tensor's principal value of largest size. A coupling is the size of eQVzz/h, for the isotope's tabulated quadrupole moment Q (Stone, IAEA, INDC(NDS)-0833, 2021). A site's number counts its element's sites in the structure's order.", "Spin–orbit coupling is left out, which can move the gradients at and beside W. In our tests it moved some heavy elements' by next to nothing, and Bi's in Bi₂Se₃ by over half.", "We haven't compared a gradient at W with measurement, so the known error doesn't cover it."], "caution": "Some of these results are doubtful; see the notes after them.", "values": {"sites": {"Ti": {"Vzz_1e21_V_per_m2": 1.18, "asymmetry": 0.0, "isotope": "49Ti", "quadrupole_coupling_size_MHz": 7.04, "highest_NQR_line_MHz": 1.51}, "W": {"Vzz_1e21_V_per_m2": -8.32, "asymmetry": 0.0}, "N1": {"Vzz_1e21_V_per_m2": -1.45, "asymmetry": 0.0, "Vzz_axis": "along c (towards a neighbouring Ti)", "isotope": "14N", "quadrupole_coupling_size_MHz": 0.715, "highest_NQR_line_MHz": 0.536}, "N2": {"Vzz_1e21_V_per_m2": 1.26, "asymmetry": 0.0, "Vzz_axis": "along c (towards a neighbouring W)", "isotope": "14N", "quadrupole_coupling_size_MHz": 0.624, "highest_NQR_line_MHz": 0.468}}}, "structure": {"cell": {"a": 3.027, "c": 4.275}, "sites": [["Ti", "1a", 0, 0, 0], ["W", "1d", 0.5, 0.5, 0.5], ["N", "1b", 0, 0, 0.5], ["N", "1c", 0.5, 0.5, 0]], "relaxed_in": "r²SCAN", "starting_structure": "an ordered model of a disordered alloy, made by putting other elements into a structure from the Materials Project or the Crystallography Open Database and relaxing it with the learned potential PET-OMat"}, "ground_state": {"method": "r²SCAN", "program": "dft", "energy_above_hull_meV_per_atom": 317, "magnetic_order": "none"}, "notes_on_the_results": {"notes": ["By Löwdin's projections, N1's p orbital along the axis of Vzz holds 1.46 electrons, and the two across it 1.41 each on average; N2's p orbital along the axis of Vzz holds 1.41 electrons, and the two across it 1.45 each on average. These counts move charge from anions to cations, so they compare only between sites with like neighbours, and to about 0.03 electron. In our tests an imbalance of under 0.2 electron followed the gradient poorly.", "At Ti and W, a coarser mesh of k-points may change the gradient by up to a quarter, or by 0.04 × 10²¹ V/m² where it is small."]}, "run_times": {"this_property": ["r²SCAN single point with electric field gradients (4 atoms, 24,336 k-points): 12 s on 16 vCPUs (AMD EPYC).", "r²SCAN single point with electric field gradients (4 atoms, 10,108 k-points): 13 s on 4 vCPUs (AMD EPYC).", "r²SCAN single point (4 atoms, 5,324 k-points): 14 s on 4 vCPUs (AMD EPYC).", "Together these used 5.0 vCPU-minutes."]}}